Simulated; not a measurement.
{"formula": "CoNb2O6", "space_group": "C2/m", "property": "magnetic ground state among collinear orders", "method": {"name": "r²SCAN+U (U = 2.3 eV on Co)", "program": "dft", "known_error": "On oxides and halides with a U in our tests, it told rightly whether a magnet has a net moment or is an antiferromagnet in 158 of 184, missed measured ordered moments by 0.3 μB on average, and gave an order to 10 of 11 that really have none. Its competing phases and elements may have used any of our builds. Put on one zero, their energies agreed within 0.13 meV per atom in nine of ten, but about one magnetic run in fifty ended in another state."}, "notes": ["The moments are spins alone, and a site's is that within a sphere whose radius is about 0.4 of its atom's shortest bond.", "A label such as O4 counts that element's sites, in the structure's order.", "In our tests on oxides, the gap in r²SCAN with a U missed measured ones by 0.5 eV on average, and was about as often too wide as too narrow."], "caution": "Some of these results are doubtful; see the notes after them.", "values": {"magnetic_order": "antiferromagnetic", "kind_of_order_is_decided_in_this_method": true, "net_moment_μB_per_formula_unit": 0.0, "site_moments_μB": {"Co": [2.59, -2.59], "O4": [0.04, -0.04]}, "list_of_orders": [{"order": "the ground state's order (spins opposed in none of the Co–Co pairs at 3.10 Å, half at 4.76 Å and none at 6.15 Å)", "energy_meV_per_magnetic_atom": -7.5}, {"order": "spins opposed in none of the Co–Co pairs at 3.10 Å, half at 4.76 Å and all at 6.15 Å", "energy_meV_per_magnetic_atom": -6.4}, {"order": "spins opposed in all of the Co–Co pairs at 3.10 Å, half at 4.76 Å and all at 6.15 Å", "energy_meV_per_magnetic_atom": -4.5}, {"order": "spins opposed in all of the Co–Co pairs at 3.10 Å, half at 4.76 Å and none at 6.15 Å", "energy_meV_per_magnetic_atom": -2.7}, {"order": "parallel spins", "energy_meV_per_magnetic_atom": 0}]}, "structure": {"cell": {"a": 9.055, "b": 6.736, "c": 7.344, "beta": 112.31}, "sites": [["Co", "4i", 0.3334, 0, 0.3306], ["Nb", "2a", 0, 0, 0], ["Nb", "2c", 0, 0, 0.5], ["Nb", "4i", 0.3342, 0, 0.8138], ["O", "4g", 0, 0.3057, 0], ["O", "4i", 0.0892, 0, 0.2912], ["O", "4i", 0.2209, 0, 0.02], ["O", "4i", 0.4333, 0, 0.638], ["O", "8j", 0.1676, 0.1896, 0.6605]], "relaxed_in": "r²SCAN+U (U = 2.3 eV on Co)", "starting_structure": "a calculated one from the Materials Project"}, "ground_state": {"method": "r²SCAN+U", "program": "dft", "energy_above_hull_meV_per_atom": 51}, "notes_on_the_results": {"notes": ["By their coarse meshes of k-points, the list's energies can be several meV off.", "The crystal lies 51 meV per atom above another structure of this formula, a measured one (COD 8103680) in space group Pbcn.", "Spins are parallel out to 3.10 Å, and opposed in half of the Co–Co pairs at 4.76 Å and in half at 5.62 Å. The spins form alternating (1 1 −1) layers, 4.7 Å apart.", "This is the lowest state found from 13 collinear starts. The list's distances and energies, per Co, are from rougher runs with fewer k-points, on the structure relaxed from parallel spins. With the full k-points, and relaxed only where that promised a gain, this state lies 7.5 meV per Co below parallel spins. Relaxing this order promised next to no gain, so its structure is the one to which the parallel start relaxed. The list leaves out further states, from −2.0 up.", "The electrons with a U may settle in several states, and this is the lowest that a search found in this cell. The orbitals with a U have less symmetry than the starting structure, and the atoms were free to follow."]}}